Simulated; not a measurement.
{"material": "amorphous SiO₂/largely crystalline HfO₂ with an oxide layer of La, at 3.6×10¹⁴ cations/cm²", "family": "thinner and thicker dipole layers between amorphous silica and largely crystalline hafnia", "design": {"dopant": "La", "codopant": null, "share": 50, "cations": 4}, "added_cations_1e14_per_cm2": {"La": 3.63}, "method": "Learned potentials made this structure. NEP89 quenched the two films, and PET-MAD relaxed them, and then, with every mass set to 25 u, melted the middle of the stack at 5000 K, held it at 3200 K for 4.5 ps, cooled it to 1400 K in 9 ps and then to 100 K, and relaxed it. r²SCAN at 500 eV (PAW, Γ point, dipole correction) then relaxed it for up to 12 steps, towards 0.12 eV/Å. Atoms tagged 0 stayed where the potentials put them, and those tagged 2 moved as one body. The undoped stacks' and crystalline oxides' values were calculated beforehand in the DFT code, with the same PAW files. A threshold shift is the vacuum step of a blank, which is the same stack with a layer of HfO₂, less this stack's. The blank's layer has as many cations as this one. What HSE06 adds to the blank is taken from a blank with eight. No cell was tested for whether bonds still join the silica to the hafnia.", "check_against_measurements": "At this dose the method failed its check. With La, Al and Y, mean shifts from the blank were 0.165 V off, where predicting no shift gives 0.166, though the three came out in the measured order. From the stack with no layer, which wasn't the check's zero, they were 0.05 V off. The measured values were interpolated or scaled from other doses, and the other elements and quantities are unchecked at this one. Measured with La alone, in other stacks: −55 mV for each 10¹⁴/cm² (Suarez-Segovia et al., IEEE Electron Device Letters), and −0.35 V from a cap of unknown dose (Sato et al., VLSI Symposium 2008).", "limits": "There is no silicon channel, gate metal or fixed charge, and the layer was put at the interface by hand. The potentials have no explicit long-range electrostatics. PET-MAD's energies favour large dipoles more than r²SCAN's do, so it probably exaggerates differences between layers. The slab's free faces can set its gap. The melt's height is fixed by an assumed volume for each oxide, which the added thickness mostly repeats.", "note": "This is one small glass. Its step scatters from glass to glass by 0.6 to 1.2 V, depending on the layer, so only the mean of many is a prediction. A state's shares are as the DFT code divides it among the atoms, and another division would give other shares.", "zero_of_the_shifts": "The blank only adds HfO₂ to HfO₂, which should shift nothing, yet its vacuum step lies 0.21 ± 0.05 V from that of the stack with no layer, for an unknown cause. So the zero of these shifts is unsure by about that much, and those from the blank were mostly more negative than the measured ones.", "threshold_shift_of_all_cells_V": {"mean": -0.358, "standard_error": 0.069, "cells": 128, "mean_from_the_stack_with_no_layer": -0.145}, "r2SCAN": {"vacuum_step_hafnia_less_silica_eV": 0.349, "slab_gap_eV": 2.09, "highest_filled_state_shares": {"O": 0.95, "Si": 0.0, "Hf": 0.04, "La": 0.0}, "lowest_empty_state_shares": {"O": 0.5, "Si": 0.5, "Hf": 0.0, "La": 0.0}, "threshold_shift_V": -2.215, "largest_force_left_eV_per_angstrom": 0.114, "dopants": {"La": {"effective_coordination_number": 5.77, "oxygen_bond_angstrom": 2.447, "share_of_its_oxygens_on_Si": 0.5, "share_of_its_oxygens_on_Hf": 0.61}}, "Si_O_Si_bridges": 44, "oxygens_on_one_Si": 7, "O_O_bonds": 0}, "structure_from_the_learned_potentials": {"cell_angstrom": [10.5, 10.5, 28.0], "elements": "O Si O O Si Si O O O O O Si O Si O Si O O Si O O O O Si Si O Si O Si O Si O O O Si Si O O Si O O O Si O Si O Si Si Si O O O Si Si O O O Si O O O O O O O Si O O O O O O O O O Hf Hf O O O O O O O O Hf O O O O O O O Hf O O O O O O Hf Hf O O O O Hf O Hf Hf O O O Hf Hf O O O O Hf O O O Hf O Hf O O O Hf Hf Hf O Hf O Hf O Hf Hf Hf Hf O O Hf La La O La O O O O La O", "tags": "1000001100100110001011011011110010101011100100010011000011100010000010102122111222221221122212122111122111111221111212211121222222222211112211111111111111", "positions_angstrom": [[8.224, 9.54, 9.75], [5.124, 1.172, 6.357], [5.323, 3.706, 8.695], [8.865, 1.651, 6.06], [7.66, 2.62, 6.579], [10.136, 1.412, 7.03], [9.697, 1.34, 13.576], [3.377, 0.393, 10.567], [8.237, 4.099, 6.327], [4.528, 6.225, 8.701], [1.049, 8.06, 12.565], [8.641, 9.618, 8.187], [7.549, 8.554, 5.336], [4.346, 10.359, 11.737], [7.393, 1.318, 12.608], [0.167, 6.698, 8.721], [8.772, 8.165, 7.485], [3.753, 8.69, 9.162], [2.736, 9.875, 9.498], [9.89, 0.076, 7.909], [1.465, 2.621, 13.144], [4.734, 1.139, 12.673], [0.75, 8.021, 7.925], [1.124, 7.795, 10.984], [1.936, 9.223, 13.303], [2.434, 0.303, 8.221], [7.05, 8.905, 10.757], [7.752, 8.619, 12.146], [2.033, 5.012, 10.875], [3.223, 4.302, 10.049], [5.025, 7.752, 8.746], [9.002, 6.321, 5.517], [6.043, 1.986, 10.461], [10.246, 2.674, 8.059], [0.471, 1.453, 12.659], [6.013, 2.256, 8.892], [1.312, 0.093, 12.696], [3.163, 4.462, 7.298], [0.146, 2.776, 9.697], [2.002, 4.893, 12.463], [5.719, 9.828, 11.122], [3.552, 1.296, 5.977], [1.809, 5.321, 6.996], [3.532, 9.317, 12.721], [9.44, 5.14, 6.545], [1.423, 5.681, 8.549], [2.34, 0.419, 6.611], [1.184, 4.165, 13.71], [8.935, 7.883, 5.877], [7.305, 10.165, 7.463], [1.474, 9.18, 10.226], [6.551, 4.743, 15.21], [4.047, 4.688, 8.69], [1.264, 8.144, 6.376], [5.156, 1.198, 7.995], [0.493, 4.634, 6.275], [6.261, 7.803, 9.804], [6.071, 2.027, 12.105], [0.085, 1.694, 10.85], [9.471, 5.82, 8.023], [0.996, 1.225, 6.206], [10.416, 8.448, 5.472], [3.114, 1.915, 15.749], [2.024, 6.709, 6.129], [6.22, 2.295, 5.867], [6.49, 9.203, 6.414], [7.465, 2.416, 8.183], [5.609, 8.139, 7.27], [10.31, 7.16, 10.222], [2.268, 9.375, 6.089], [0.651, 4.153, 10.281], [5.518, 10.246, 5.68], [4.5, 5.024, 22.614], [6.402, 1.526, 15.214], [6.984, 10.273, 20.847], [8.459, 3.274, 22.234], [9.416, 6.79, 18.465], [8.183, 3.208, 16.789], [0.255, 6.836, 16.902], [1.734, 3.27, 20.848], [4.502, 8.522, 22.611], [6.981, 3.275, 20.851], [9.707, 3.282, 20.646], [4.502, 1.523, 22.611], [2.912, 10.131, 17.017], [5.869, 5.024, 21.141], [4.46, 10.276, 20.654], [8.371, 4.98, 18.632], [6.358, 8.936, 15.186], [1.734, 6.77, 20.85], [2.06, 1.518, 22.661], [9.754, 1.526, 22.6], [8.384, 1.543, 18.695], [0.621, 5.021, 21.133], [5.917, 3.447, 12.824], [7.314, 8.525, 22.662], [2.059, 5.018, 22.663], [0.393, 1.51, 18.964], [5.568, 8.502, 18.96], [5.638, 1.536, 19.029], [1.689, 1.426, 17.144], [0.624, 8.52, 21.131], [4.456, 6.776, 20.656], [5.56, 5.032, 19.004], [5.52, 10.33, 17.18], [0.395, 5.07, 18.881], [6.885, 1.518, 17.228], [3.074, 1.609, 18.612], [6.826, 8.504, 17.165], [0.624, 1.52, 21.13], [7.315, 1.523, 22.661], [8.091, 10.304, 16.819], [5.521, 6.765, 17.046], [9.472, 10.297, 18.454], [4.325, 3.227, 18.642], [2.06, 8.522, 22.662], [2.77, 6.841, 16.918], [6.983, 6.773, 20.852], [1.737, 10.271, 20.845], [1.48, 5.19, 17.001], [10.122, 4.407, 13.826], [0.381, 10.313, 16.944], [9.753, 5.026, 22.607], [9.561, 3.253, 18.444], [9.754, 8.522, 22.602], [8.46, 6.772, 22.235], [4.454, 3.279, 20.656], [9.707, 6.775, 20.646], [7.312, 5.023, 22.664], [3.205, 3.27, 22.24], [8.461, 10.272, 22.232], [5.872, 1.523, 21.14], [9.71, 10.274, 20.646], [3.207, 10.27, 22.238], [0.373, 8.527, 18.918], [6.855, 5.103, 17.172], [3.028, 8.463, 18.804], [4.17, 6.734, 18.479], [3.206, 6.77, 22.24], [5.872, 8.524, 21.139], [4.178, 10.208, 18.636], [5.504, 3.278, 17.065], [2.047, 4.584, 15.036], [1.616, 8.517, 17.236], [8.127, 3.282, 14.257], [7.985, 10.023, 13.994], [2.211, 6.622, 10.713], [4.397, 10.33, 15.134], [3.078, 4.748, 18.192], [8.337, 8.567, 18.675], [2.082, 9.039, 14.863], [0.596, 3.225, 16.992], [4.577, 3.579, 14.821], [8.019, 6.809, 16.903]]}, "structure_after_r2SCAN": {"cell_angstrom": [10.5, 10.5, 28.0], "elements": "O Si O O Si Si O O O O O Si O Si O Si O O Si O O O O Si Si O Si O Si O Si O O O Si Si O O Si O O O Si O Si O Si Si Si O O O Si Si O O O Si O O O O O O O Si O O O O O O O O O Hf Hf O O O O O O O O Hf O O O O O O O Hf O O O O O O Hf Hf O O O O Hf O Hf Hf O O O Hf Hf O O O O Hf O O O Hf O Hf O O O Hf Hf Hf O Hf O Hf O Hf Hf Hf Hf O O Hf La La O La O O O O La O", "tags": "1000001100100110001011011011110010101011100100010011000011100010000010102122111222221221122212122111122111111221111212211121222222222211112211111111111111", "positions_angstrom": [[8.256, 9.524, 9.74], [5.124, 1.172, 6.357], [5.323, 3.706, 8.695], [8.865, 1.651, 6.06], [7.66, 2.62, 6.579], [10.136, 1.412, 7.03], [9.856, 1.388, 13.535], [3.43, 0.409, 10.542], [8.237, 4.099, 6.327], [4.528, 6.225, 8.701], [1.09, 8.068, 12.532], [8.641, 9.618, 8.187], [7.549, 8.554, 5.336], [4.428, 10.335, 11.672], [7.576, 1.284, 12.408], [0.167, 6.698, 8.721], [8.772, 8.165, 7.485], [3.753, 8.69, 9.162], [2.751, 9.889, 9.502], [9.89, 0.076, 7.909], [1.639, 2.631, 13.022], [4.879, 1.073, 12.632], [0.75, 8.021, 7.925], [1.13, 7.816, 10.954], [2.049, 9.191, 13.247], [2.434, 0.303, 8.221], [7.091, 8.854, 10.731], [7.793, 8.539, 12.098], [2.046, 5.046, 10.819], [3.215, 4.288, 10.017], [5.025, 7.752, 8.746], [9.002, 6.321, 5.517], [6.044, 1.938, 10.426], [10.246, 2.674, 8.059], [0.622, 1.457, 12.611], [6.013, 2.256, 8.892], [1.446, 0.087, 12.682], [3.163, 4.462, 7.298], [0.199, 2.774, 9.688], [2.119, 4.946, 12.393], [5.771, 9.8, 11.022], [3.552, 1.296, 5.977], [1.809, 5.321, 6.996], [3.616, 9.262, 12.613], [9.44, 5.14, 6.545], [1.423, 5.681, 8.549], [2.34, 0.419, 6.611], [1.344, 4.161, 13.615], [8.935, 7.883, 5.877], [7.305, 10.165, 7.463], [1.471, 9.208, 10.203], [6.747, 4.786, 15.028], [4.047, 4.688, 8.69], [1.264, 8.144, 6.376], [5.156, 1.198, 7.995], [0.493, 4.634, 6.275], [6.291, 7.768, 9.764], [6.203, 1.971, 12.052], [0.207, 1.676, 10.823], [9.471, 5.82, 8.023], [0.996, 1.225, 6.206], [10.416, 8.448, 5.472], [3.358, 1.95, 15.573], [2.024, 6.709, 6.129], [6.22, 2.295, 5.867], [6.49, 9.203, 6.414], [7.465, 2.416, 8.183], [5.609, 8.139, 7.27], [10.307, 7.17, 10.215], [2.268, 9.375, 6.089], [0.648, 4.168, 10.279], [5.518, 10.246, 5.68], [4.762, 5.02, 22.39], [6.69, 1.455, 14.999], [7.246, 10.269, 20.622], [8.721, 3.27, 22.009], [9.658, 6.801, 18.261], [8.405, 3.22, 16.579], [0.481, 6.834, 16.69], [1.996, 3.266, 20.623], [4.764, 8.518, 22.386], [7.244, 3.271, 20.626], [9.969, 3.278, 20.422], [4.764, 1.519, 22.387], [3.137, 10.151, 16.818], [6.132, 5.02, 20.917], [4.722, 10.272, 20.43], [8.632, 4.975, 18.424], [6.528, 8.918, 15.015], [1.997, 6.766, 20.626], [2.322, 1.514, 22.437], [10.016, 1.522, 22.375], [8.636, 1.535, 18.466], [0.883, 5.017, 20.908], [6.036, 3.41, 12.711], [7.576, 8.521, 22.438], [2.321, 5.014, 22.438], [0.646, 1.501, 18.742], [5.807, 8.493, 18.74], [5.902, 1.551, 18.81], [1.916, 1.427, 16.963], [0.886, 8.516, 20.906], [4.718, 6.772, 20.431], [5.82, 5.014, 18.775], [5.758, 10.344, 16.999], [0.652, 5.072, 18.674], [7.131, 1.513, 17.028], [3.324, 1.607, 18.415], [7.045, 8.488, 16.99], [0.887, 1.516, 20.905], [7.577, 1.519, 22.436], [8.328, 10.274, 16.604], [5.747, 6.755, 16.839], [9.722, 10.281, 18.24], [4.579, 3.207, 18.43], [2.322, 8.518, 22.437], [3.003, 6.826, 16.718], [7.246, 6.769, 20.627], [1.999, 10.267, 20.62], [1.704, 5.193, 16.843], [10.293, 4.426, 13.715], [0.614, 10.322, 16.728], [10.015, 5.022, 22.382], [9.801, 3.248, 18.232], [10.017, 8.518, 22.378], [8.722, 6.768, 22.01], [4.717, 3.275, 20.432], [9.969, 6.77, 20.421], [7.575, 5.019, 22.44], [3.467, 3.265, 22.016], [8.723, 10.268, 22.007], [6.134, 1.519, 20.915], [9.972, 10.27, 20.421], [3.469, 10.266, 22.013], [0.607, 8.529, 18.695], [7.099, 5.098, 16.989], [3.275, 8.458, 18.58], [4.408, 6.721, 18.27], [3.468, 6.766, 22.016], [6.135, 8.52, 20.915], [4.402, 10.203, 18.435], [5.746, 3.247, 16.833], [2.259, 4.573, 14.895], [1.857, 8.507, 17.016], [8.275, 3.319, 14.089], [8.171, 10.03, 13.918], [2.216, 6.657, 10.636], [4.623, 10.366, 14.982], [3.344, 4.724, 17.954], [8.568, 8.568, 18.477], [2.216, 8.951, 14.786], [0.824, 3.221, 16.791], [4.711, 3.693, 14.68], [8.249, 6.809, 16.714]]}, "run_times": ["melt and quench of 2 cells with the learned potential PET-MAD, 64 runs (154 atoms): 1,943 to 4,357 s each on 4 vCPUs (AMD EPYC, Intel Xeon).", "r²SCAN relaxation, 128 runs (154 atoms): 103 to 865 s each on 16 vCPUs (AMD EPYC, Intel Xeon).", "HSE06 single point, 4 runs (154 atoms): 361 to 417 s each on 16 vCPUs (AMD EPYC)."]}